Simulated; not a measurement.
{"formula": "HfZrIr", "space_group": "Pnma", "property": "electric field gradients and quadrupole couplings", "method": {"name": "r²SCAN", "program": "dft", "known_error": "These runs use's own PAW data, which differ from the ground state's."}, "notes": ["The gradients are for atoms at rest. Vzz is the tensor's principal value of largest size. A coupling is the size of eQVzz/h, for the isotope's tabulated quadrupole moment Q (Stone, IAEA, INDC(NDS)-0833, 2021).", "Spin–orbit coupling is left out, which can move the gradients at and beside Hf and Ir. In our tests it moved some heavy elements' by next to nothing, and Bi's in Bi₂Se₃ by over half."], "caution": "Some of these results are doubtful; see the notes after them.", "structure": {"cell": {"a": 6.63, "b": 4.492, "c": 8.139}, "sites": [["Hf", "4c", 0.1489, 0.25, 0.0825], ["Zr", "4c", 0.0079, 0.25, 0.6751], ["Ir", "4c", 0.246, 0.25, 0.4131]], "relaxed_in": "r²SCAN", "starting_structure": "a calculated one from the Open Quantum Materials Database"}, "values": {"sites": {"Hf": {"Vzz_1e21_V_per_m2": 11.1, "asymmetry": 0.79, "isotope": "177Hf", "quadrupole_coupling_size_MHz": 903, "highest_NQR_line_MHz": 181}, "Zr": {"Vzz_1e21_V_per_m2": -3.9, "asymmetry": 0.28, "isotope": "91Zr", "quadrupole_coupling_size_MHz": 16.6, "highest_NQR_line_MHz": 4.91}, "Ir": {"Vzz_1e21_V_per_m2": 18.3, "asymmetry": 0.05, "Vzz_axis": "at 40° to its shortest bond (to Zr)", "isotope": "191Ir", "quadrupole_coupling_size_MHz": 362, "highest_NQR_line_MHz": 181}}}, "ground_state": {"method": "r²SCAN", "program": "dft", "energy_above_hull_meV_per_atom": 0, "magnetic_order": "none"}, "notes_on_the_results": {"notes": ["Among the atoms of Ir, Vzz lies along 2 different directions.", "By Löwdin's projections in the DFT code, Ir's d orbitals hold 7.93 electrons, and dxy + dx²−y² − (dxz + dyz)/2 − dz² is −0.02, with z along the axis of Vzz. These counts move charge from anions to cations, so they compare only between sites with like neighbours, and to about 0.03 electron. A positive imbalance makes Vzz more positive, but uneven p orbitals, which aren't counted, often outweigh it.", "The gradient at Ir is less sure than the known error says.", "At Hf and Zr, a coarser mesh of k-points may change the gradient by up to a quarter, or by 0.04 × 10²¹ V/m² where it is small."]}, "run_times": {"this_property": ["r²SCAN single point with electric field gradients (12 atoms, 792 k-points): 2.9 min on 4 vCPUs (Intel Xeon).", "r²SCAN single point with electric field gradients on a coarser k-mesh as a check (12 atoms, 360 k-points): 54 s on 4 vCPUs (Intel Xeon).", "r²SCAN single point (12 atoms, 360 k-points): 1.9 min on 4 vCPUs (Intel Xeon).", "Together these used 22 vCPU-minutes."]}}